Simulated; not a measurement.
{"formula": "ScAg8Zn2", "space_group": "C2/m", "property": "plasma frequency and Fermi velocity", "method": {"name": "r²SCAN", "program": "The DFT code and BoltzTraP2 26.3.1", "known_error": "In our tests on 28 metals, its plasma frequencies missed the measured ones by 13% in the median and were mostly too high, most of all in the magnets Fe and FeSn, at 1.7 and 2.6 times the measured."}, "notes": ["BoltzTraP2 interpolated the bands from 2481 irreducible k-points. The sums over the Fermi surface are at 300 K, without spin–orbit coupling. The plasma frequency is Drude's, unscreened. All electrons are taken to have one mean free path λ, which isn't calculated. Correlations that make electrons heavier are left out."], "values": {"plasma_frequency_eV": 4.7, "rms_fermi_velocity_1e5_m_per_s": 6.89, "resistivity_times_mean_free_path_1e-16_ohm_m2": 16.4, "lowest_plasma_frequency_eV": 4.24, "highest_plasma_frequency_eV": 5.19, "resistivity_times_mean_free_path_along_best_axis_1e-16_ohm_m2": 14.1, "resistivity_times_mean_free_path_along_worst_axis_1e-16_ohm_m2": 19.3}, "structure": {"cell": {"a": 14.409, "b": 4.125, "c": 6.626, "beta": 108.95}, "sites": [["Sc", "2a", 0, 0, 0], ["Ag", "4i", 0.0993, 0, 0.4669], ["Ag", "4i", 0.1832, 0, 0.9196], ["Ag", "4i", 0.3562, 0, 0.7927], ["Ag", "4i", 0.4531, 0, 0.2715], ["Zn", "4i", 0.2738, 0, 0.3542]], "relaxed_in": "r²SCAN", "starting_structure": "a calculated one from the Alexandria database"}, "ground_state": {"method": "r²SCAN", "program": "dft", "energy_above_hull_meV_per_atom": 40, "magnetic_order": "none"}, "notes_on_the_results": {"notes": ["The plasma frequency is 5.19 eV along b, 4.62 along c and 4.24 normal to the bc plane, with a root mean square of 4.70. On their own k-mesh, these sums have 0.30 states per eV and atom at the Fermi level.", "The resistivity times λ is 14.1 × 10⁻¹⁶ Ω m² along b, 16.5 at 8° from the normal to the ab plane and 19.3 at 8° from a, with a harmonic mean of 16.4."]}, "run_times": {"this_property": ["r²SCAN single point with band energies, 9 runs (11 atoms, 240 k-points): from 17 s (bands at 121 k-points) to 44 s (bands at 896 k-points) on 16 vCPUs, summing to 4.7 min.", "BoltzTraP2, band interpolation and Boltzmann transport, 4 runs (11 atoms, 5 bands): from 7 s (121 irreducible k-points) to 29 s (2,481 irreducible k-points) on 4 vCPUs (Intel Xeon), summing to 54 s.", "Together these used 78 vCPU-minutes."]}}